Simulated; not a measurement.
{"formula": "LaMn2AmO6", "space_group": "Pmc2_1", "property": "orbital make-up of the electronic states", "method": {"name": "r²SCAN+U (U = 1.7 eV on Mn), with Löwdin's projections of the states", "program": "our DFT code", "known_error": "In our tests on eleven compounds of Cr to Ni, VASP's U, which acts on other orbitals than our DFT code's, gave the d states 1 to 9 points more of the valence edge, in one made the lowest empty state another band's, and moved the d states' centre up by up to 0.4 eV and the anion's p down by up to 0.6 in the five where those were compared, while another choice of orbitals often changes a share by 10 to 60% of itself."}, "notes": ["Our DFT code projects the states on free atoms' orbitals, made orthogonal by Löwdin's method, and our own script averages over energy, so counts and shares are approximate.", "A shell's centre is the mean energy of the middle 80% of its filled states, over all its element's atoms, and its marks are the means around their 10% and 90% points. Its count includes its share of the bonds, so a formally empty shell has one too.", "What a shell has below the lowest energy that is counted, as in the 2s bands of N, O and F, is left out, so its count can be short.", "Energies are from the valence-band top, and states are counted down to −12 eV. A shell may have gaps between its marks, so its centre is a mean and needn't be a level. Weight in a distant band can pull a mark far out, and the centre too.", "The U lowers the filled states of the shell that it acts on and raises the empty ones, so these figures depend on its size.", "In reality the 5f states of Am are much changed by spin–orbit coupling and by correlation, which are left out, so their figures are only a rough guide.", "The shares of the highest filled and the lowest empty state are means over any states that are degenerate with them. Those within 0.3 eV can differ, since a flatter band nearby can outweigh that state.", "The rest of the states lies in shells that aren't named, such as most elements' outer s, or in no orbital, as between the atoms. Most metals' empty p shells aren't projected on, so their neighbours' counts and shares take in part of that weight.", "The d shells of La and Am are wide enough to take in part of the neighbours' states, so their weight in the filled states can be too high.", "The f shell of La is empty in the free atom, so its count is mixed in from other states, and its weight in the filled states depends much on the projection.", "The remaining notes are on the crystal's structure and ground state.", "Nearly all the compounds of Am from which the hull is built are copies of like elements' compounds, so a missing competing phase is likelier than usual.", "A partly filled 5f shell has several states in r²SCAN, and a calculation can end in one that is up to 0.1 eV per atom above the lowest, with another gap and another ranking of the magnetic orders. In our tests against measurement, r²SCAN bound trivalent americium too weakly, by about 0.8 eV for each Am atom, and tetravalent by 0.4. So it can make americium divalent where it really isn't.", "The ground state's moments on americium are the spins alone, without the orbital moments that spin–orbit coupling brings. In trivalent americium, the usual kind, the orbital moment cancels the spin, so americium may really have no moment.", "r²SCAN puts the filled 5f levels of americium too high and the empty ones too low, so the real gap may be much wider than r²SCAN's, as it was by 1.5 to 2 eV in our tests of three dioxides.", "With spin–orbit coupling a gap in r²SCAN+U is usually too narrow, so it needn't be nearer the real one than the gap without.", "r²SCAN+U can choose the wrong magnetic order, or give one to a crystal that really has none."], "caution": "The crystal's structure or ground state is in some doubt; see the notes after the results.", "values": {"filled_shells": {"La 5d": {"electrons_per_atom": 1.2, "centre_eV": -4.18, "lower_mark_eV": -5.9, "upper_mark_eV": -2.4}, "La 4f": {"electrons_per_atom": 0.2, "centre_eV": -3.18, "lower_mark_eV": -5.3, "upper_mark_eV": -1.7}, "Mn 3d": {"electrons_per_atom": 4.9, "centre_eV": -4.21, "lower_mark_eV": -6.2, "upper_mark_eV": -1.5}, "Am 6d": {"electrons_per_atom": 1.2, "centre_eV": -4.37, "lower_mark_eV": -6.1, "upper_mark_eV": -2.2}, "Am 5f": {"electrons_per_atom": 6.2, "centre_eV": -0.58, "lower_mark_eV": -2.3, "upper_mark_eV": -0.1}, "O 2p": {"electrons_per_atom": 4.9, "centre_eV": -3.77, "lower_mark_eV": -5.9, "upper_mark_eV": -1.9}}, "shares_within_0.3_eV_of_the_valence_band_top_percent": {"Am 5f": 82, "O 2p": 11, "Mn 3d": 4, "Am 6d": 1, "the rest": 2}, "shares_within_0.3_eV_of_the_conduction_band_bottom_percent": {"Mn 3d": 60, "O 2p": 26, "La 5d": 1, "Am 6d": 1, "the rest": 11}, "shares_of_the_highest_filled_state_percent": {"Am 5f": 83, "O 2p": 13, "Am 6d": 1, "Mn 3d": 1, "La 4f": 1, "the rest": 1}, "shares_of_the_lowest_empty_state_percent": {"Mn 3d": 63, "O 2p": 22, "La 5d": 1, "Am 6d": 1, "the rest": 12}, "other_spins_edge_below_the_valence_band_top_eV": 0.01, "other_spins_edge_above_the_conduction_band_bottom_eV": 0.61, "top_and_bottom_have_opposite_spins": true}, "structure": {"cell": {"a": 7.644, "b": 5.471, "c": 5.82}, "sites": [["La", "2a", 0, 0.2398, 0], ["Mn", "4c", 0.2535, 0.2496, 0.4409], ["Am", "2b", 0.5, 0.2576, 0.878], ["O", "2a", 0, 0.3254, 0.4249], ["O", "2b", 0.5, 0.161, 0.4665], ["O", "4c", 0.2142, 0.037, 0.7582], ["O", "4c", 0.2948, 0.4624, 0.1213]], "relaxed_in": "r²SCAN+U (U = 1.7 eV on Mn)", "starting_structure": "a guess, made by putting other elements into another crystal's structure, with its cell estimated from like compounds, by learned potentials and a fit to DFT's volumes"}, "ground_state": {"method": "r²SCAN+U", "program": "our DFT code", "energy_above_hull_meV_per_atom": 13, "magnetic_order": "ferrimagnetic"}, "notes_on_the_results": {"notes": ["The remaining notes are on the crystal's structure and ground state.", "The electrons with a U may settle in several states, and this is the lowest that a search found in this cell."]}, "run_times": {"this_property": ["Our DFT code, r²SCAN+U single point with density of states (20 atoms, 120 k-points, 800-point k-mesh for the density of states, spin-polarised): 93 s on 16 vCPUs (AMD EPYC)."]}}